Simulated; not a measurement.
{"step": "CH3CH2CHC* → CH3CHCHC* + H*", "face": "θ-CuAl₂(101)", "about": "Part of a network of reactions for the thermal atomic layer deposition of CuAl2 on itself. The slab was cut from the crystal at rev-vdW-DF2's lattice (a = 6.044, c = 4.870 Å), and is 6.3 Å thick, with its lowest 42% of atoms held and Al and Cu outermost. In rev-vdW-DF2 its surface energy is 20% above that of the lowest face that was tried, (001), at chemical potentials midway between those of the film's equilibria with its two neighbouring solids. In rev-vdW-DF2's tests of this slab with Cl, CO and an adatom, a finer k-mesh than the energies' moved an energy of adsorption by up to 0.03 eV (2.5%), a wider cell (where the site was the same) by 0.01 eV (1.1%), and more held layers by 0.11 eV (10.4%), where the percentages are of those energies' mean size. By rev-vdW-DF2's static energies this ending would take up more Al even at the film's Al-poor limit, so a lone fragment here binds to a face that would probably be partly covered. The film is taken to be this form of the crystal, though it may grow in another, or be amorphous.", "method": "Plane-wave PAW DFT in our DFT code. rev-vdW-DF2 made the structures and vibrations, from starts that learned potentials proposed, and r²SCAN+rVV10, optB88-vdW and RPBE are single points on those structures. optB88-vdW is close kin to rev-vdW-DF2, so their agreement shows little, and RPBE has no dispersion, so it binds large fragments too weakly. A star marks what is adsorbed. Each fragment is alone in its cell on a clean face, where a film that grows is crowded and rough. Energies are electronic, with no zero-point energy unless they say so. The slab is Al48Cu24, with its lowest 30 atoms held, in a cell of 1.41 nm² by 25 Å, with a dipole correction. Its k-mesh is 2×2 shifted for structures and 3×3 shifted for energies, which are extrapolated from a Gaussian smearing of 0.2 eV. Each energy had a search for lower electronic states. rev-vdW-DF2's also tested for a magnet, and the other methods have spin only where it found one. Wavenumbers are with the slab held still, so by the reduced mass the stretch of a bond to one of its atoms is too low, by up to about half where that atom is much the lighter. Reactants and products are each at their lowest found, and apart, from runs that aren't among those timed here. Atoms count as bonded within 1.22 times the sum of their covalent radii plus 0.1 Å, and hollows of different stacking aren't told apart.", "search": "The learned potential PET-MAD began 18 scans and 40 guesses with the bonds half made, and refined the lowest, which it also tried at 24 other places. Another learned potential climbed from 32 copies of the lowest tops. DFT tried 3 of the lowest paths, and a lower one may exist. Moves between sites and conformers are taken to be faster than the step. One calculator jumped between all these structures, which is the likely cause of any warning on its trajectory's energy.", "known_errors": ["Against 15 barriers of small molecules on Ru, Rh, Ir and NiAl, derived from measurements (three are those of functionals that match molecular beams, one of them RPBE), the mean absolute error was 0.41 eV (46% of the mean size) in rev-vdW-DF2, 0.50 (55%) in r²SCAN+rVV10, 0.35 (39%) in optB88-vdW and 0.16 (18%) in RPBE. On average rev-vdW-DF2 put the 7 from the gas 0.56 eV (77%) too low, the 5 splittings on the surface 0.29 eV (31%) too low and the 3 recombinations 0.28 eV (22%) too high. In rev-vdW-DF2, 29 differences between them of over 0.2 eV (0.87 on average) were 58% off, and 86% had the right sign. So rev-vdW-DF2 missed our pass mark (0.2 eV and 25%, with differences under 50% off and 85% right in sign). RPBE met it. Trends between faces are barely tested. No measured case had a halogen, a precursor or a large ligand, or was on Mo or a silicide.", "A random 162 steps were searched again on PET-MAD alone, about three times as hard and from another seed. In rev-vdW-DF2 its top was over 0.1 eV lower (about 14% of a typical barrier) in 24, and that much higher in 11. Only 10 of the lower ones were converged saddles that lead to the products, and those were at most 0.5 eV lower.", "As a test of the program alone, VASP made r²SCAN+rVV10 single points on the same structures for 1099 steps of smaller fragments without spin. Its barriers differed from our DFT code's by a mean 0.004 eV (0.6% of their mean size), and by at most 0.03."], "outcome": "The top is a saddle that was converged on DFT's forces, with a negative curvature along its mode. DFT relaxations from its two sides gave the structures before and after it. Those could stop at 0.05 eV/Å, so either may be a shelf and no true minimum.", "top_above_the_reactants_eV": {"rev-vdW-DF2": 1.16, "r²SCAN+rVV10": 1.24, "optB88-vdW": 1.16, "RPBE": 1.13, "range": "0.11 eV, 9% of their mean size (0.08 eV without RPBE)"}, "reaction_energy_eV": {"rev-vdW-DF2": 0.3, "r²SCAN+rVV10": 0.1, "optB88-vdW": 0.35, "RPBE": 0.46, "range": "0.36 eV, 119% of their mean size (0.25 eV without RPBE)", "signs": "agree"}, "rates": {"about": "By transition-state theory, at kT/h over the highest in free energy of the top and the two sides, with no tunnelling, diffusion or count of equivalent paths. Where two fragments meet, a constant is per site, and is to be multiplied by both coverages. The adsorbate's atoms vibrate harmonically on a rigid slab, with imaginary modes and those under 50 cm⁻¹ raised to that, which understates the entropy of what is loosely bound.", "°C": [200, 300, 400], "forward": {"rev-vdW-DF2_zero_point_change_to_the_top_eV": -0.2, "rev-vdW-DF2_prefactor_over_the_top_at_300_°C_per_s": "4.3e+12", "log10_rate_constant_per_s": {"rev-vdW-DF2": [2.3, 4.2, 5.5], "r²SCAN+rVV10": [1.5, 3.5, 4.9], "optB88-vdW": [2.3, 4.2, 5.5], "RPBE": [2.6, 4.5, 5.7], "range": [1.1, 1.0, 0.8], "range_without_RPBE": [0.8, 0.7, 0.6]}}, "backward": {"rev-vdW-DF2_zero_point_change_to_the_top_eV": -0.05, "rev-vdW-DF2_prefactor_over_the_top_at_300_°C_per_s": "2.2e+13", "log10_rate_constant_per_s": {"rev-vdW-DF2": [4.6, 6.2, 7.3], "r²SCAN+rVV10": [1.7, 3.8, 5.2], "optB88-vdW": [5.2, 6.6, 7.7], "RPBE": [6.7, 7.9, 8.8], "range": [5.0, 4.1, 3.6], "range_without_RPBE": [3.5, 2.8, 2.5]}}}, "in_rev-vdW-DF2": {"apart": {"CH3CH2CHC*": "C to 2 Al and 1 Cu; C to 1 Cu", "CH3CHCHC*": "C to 2 Al and 1 Cu; C to 1 Cu; C to 1 Al", "H*": "H to 1 Al and 1 Cu"}, "along_the_path": {"before": {"eV_against_the_top_on_the_structures_mesh": -1.05, "parting_C4–H5_Å": 1.1, "bonded": "C to 2 Al and 1 Cu; C to 1 Cu"}, "top": {"eV_against_the_top_on_the_structures_mesh": 0.0, "parting_C4–H5_Å": 1.82, "bonded": "C to 2 Al and 1 Cu; H to 1 Al"}, "after": {"eV_against_the_top_on_the_structures_mesh": -0.45, "parting_C4–H5_Å": 4.34, "bonded": "C to 2 Al and 1 Cu; H to 1 Al and 1 Cu"}}, "at_the_top": {"bonds_to_the_slab_Å": {"C1–Al(s)": [1.99, 2.01], "C1–Cu(s)": [2.07], "H5–Al(s)": [1.7]}, "own_bonds_Å": {"C1–C2": 1.42, "C2–C4": 1.39, "C4–C7": 1.5}, "bader_charge_e": -1.94, "bader_charges_e": {"C1": -1.47, "C2": -0.0, "C4": -0.04, "C7": 0.04}, "work_function_eV": {"clean": 4.6, "with_it": 4.39}, "d_band_centre_of_the_bonded_atoms_when_clean_eV": -3.3, "largest_move_of_a_slab_atom_Å": 0.49, "wavenumbers_cm-1": "558i 60 120 149 208 224 272 293 377 468 605 624 832 883 913 987 1089 1181 1190 1281 1295 1359 1427 1431 1492 2919 2968 2977 3000 3018", "structure_Å": "C1 0.00 0.00 0.98; C2 0.11 -0.65 2.23; H3 -0.81 -0.84 2.82; C4 1.28 -1.23 2.71; H5 1.43 -2.63 1.56; H6 2.22 -0.91 2.26; C7 1.37 -1.92 4.04; H8 0.39 -2.29 4.37; H9 2.07 -2.77 4.01; H10 1.75 -1.22 4.81; Al(s) 1.47 0.32 -0.35; Cu(s) -0.54 -1.45 -0.40; Al(s) -1.42 1.05 0.05; Al(s) 1.21 -3.24 -0.01"}}, "run_times": ["a search for a fragment's poses with the learned potential PET-MAD (82 atoms): 648 s on 16 vCPUs (Intel Xeon).", "a search for a step's saddles with the learned potential PET-MAD (82 atoms): 1,258 s on 16 vCPUs (Intel Xeon).", "rev-vdW-DF2 search for a saddle and its ends in our DFT code, with the learned potential PET-MAD choosing the steps (82 atoms): 721 s on 16 vCPUs (AMD EPYC).", "rev-vdW-DF2 relaxation of a slab in our DFT code (72 atoms): 53 s on 16 vCPUs (Intel Xeon).", "rev-vdW-DF2 single point on a slab in our DFT code, with a search for lower electronic states, 3 runs (72 to 82 atoms): 18 to 295 s each on 16 vCPUs (AMD EPYC, Intel Xeon).", "r²SCAN+rVV10 single point on a slab in our DFT code, with a search for lower electronic states, 2 runs (72 to 82 atoms): 155 to 322 s each on 16 vCPUs (AMD EPYC, Intel Xeon).", "optB88-vdW single point on a slab in our DFT code, with a search for lower electronic states, 2 runs (72 to 82 atoms): 32 to 42 s each on 16 vCPUs (AMD EPYC, Intel Xeon).", "RPBE single point on a slab in our DFT code, with a search for lower electronic states, 2 runs (72 to 82 atoms): 27 to 33 s each on 16 vCPUs (AMD EPYC).", "searches for saddles and their ends with a learned potential, and not DFT (82 atoms): 28 s on one shared H100.", "rev-vdW-DF2 force constants of an adsorbate by finite differences in our DFT code, 2 runs (82 atoms): 681 to 737 s each on 16 vCPUs (AMD EPYC, Intel Xeon)."]}